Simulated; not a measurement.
{"formula": "S", "space_group": "R-3", "property": "relaxed structure and ground state", "method": {"name": "RPBE", "program": "dft", "in_general": "The crystal is relaxed with density functional theory in a plane-wave PAW code, using RPBE, a GGA functional, with spin. DFT starts from a learned potential's guess (PET-MAD or PET-OMat) where that lies near the starting structure, and from the starting structure too where the guess goes far. A few collinear magnetic orders are tried wherever a moment survives, and the relaxation keeps the starting symmetry unless such an order lowers it. All this is at 0 K, for perfectly ordered crystals, without zero-point energy, spin–orbit coupling, a Hubbard U or long-range dispersion forces."}, "caution": "Some of these results are doubtful; see the notes after them.", "values": {"volume_Å3_per_atom": 47.11, "density_g_per_cm3": 1.13, "formation_energy_eV_per_atom": 0.072, "band_gap_eV": 2.6, "least_direct_gap_eV": 2.66, "magnetic_order": "none"}, "structure": {"cell": {"a": 12.538, "c": 6.228}, "sites": [["S", "18f", 0.0366, 0.1656, 0.0715]], "relaxed_in": "RPBE", "starting_structure": "a measured one from the Crystallography Open Database", "before_relaxation": {"space_group": "R-3", "cell": {"a": 10.818, "c": 4.28}, "sites": [["S", "18f", 0.0428, 0.1882, 0.1055]]}}, "measured": ["Measured at an unlisted temperature: a = 10.818 Å and c = 4.280 Å (Donohue et al., Journal of the American Chemical Society, 1961; COD 9012311). The relaxed volume is 95.5% larger. In the measured cell, the relaxed fractional coordinates put every atom within 0.27 Å of its measured place."], "notes_on_the_results": {"notes": ["Relaxed S: space group R-3, 6 atoms in the primitive cell, 47.11 Å³ per atom, 1.13 g/cm³", "Neighbours: S has 2 S at 2.09 Å (103° apart).", "The strongest bonds, judged by their lengths, form separate S₆ groups, and the shortest contact between those is S–S at 4.59 Å.", "DFT ends in this structure from a learned potential's guess, which lay near the starting structure.", "Formation energy: 0.072 eV per atom, from orthorhombic S₈ (space group Fddd).", "Magnetism: no moments survive from a start with parallel spins.", "Band gap (RPBE): 2.60 eV, indirect, from a point near k = (0.01, 0.09, 0.51) to a point near k = (0.27, 0.54, 0.18). The least direct gap is 2.66 eV, at a point near k = (0.23, 0.65, 0.39). Here k is in the reciprocal axes of the conventional cell."], "on_the_method": {"caveats": ["Its layers, chains or molecules are all but unbound in this functional, so its volume probably depends on where the relaxation stopped."]}}, "run_times": {"this_calculation": ["RPBE single point (6 atoms, 56 k-points, spin-polarised): 4 s on 4 vCPUs (Intel Xeon).", "RPBE relaxation, 3 runs (6 atoms): from 4 s (32 k-points, 2 steps) to 10 s (56 k-points, 16 steps) on 4 vCPUs, summing to 20 s.", "RPBE single point with band energies, 3 runs (6 atoms, 32 k-points): from 4 s (bands at 15 k-points) to 7 s (bands at 46 k-points) on 4 vCPUs (Intel Xeon), summing to 17 s.", "Together these used 2.7 vCPU-minutes."]}}